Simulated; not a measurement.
{"formula": "MgS2O6F2", "space_group": "P-3", "property": "relaxed structure and formation energy", "method": {"name": "r²SCAN+rVV10", "program": "dft", "known_error": "On layered crystals in our tests, it missed measured formation enthalpies by 0.08 eV per atom and volumes by 1.9% on average. Its competing phases and elements may have used any of our builds. Put on one zero, their energies agreed within 0.13 meV per atom in nine of ten, but about one magnetic run in fifty ended in another state."}, "notes": ["A learned potential took the relaxation's first steps, and DFT finished it. No distortion of lower symmetry was looked for, except any that an order of spins or orbitals brings, so the crystal may be unstable against one.", "The hull is built from a list of measured and predicted phases of these elements, in the same method. Most of those were relaxed by a learned potential and then loosely by DFT, which in a few left the potential's cell as it was.", "Our list of phases has no other structure of this formula, so none was compared.", "The gap in r²SCAN+rVV10 is typically 20 to 30% too narrow, by our tests."], "values": {"formation_energy_eV_per_atom": -2.009, "energy_above_hull_meV_per_atom": 0, "cohesive_energy_eV_per_atom": 4.45, "band_gap_eV": 7.01, "gap_is_direct": false, "least_direct_gap_eV": 7.33, "density_g_per_cm3": 2.58, "volume_Å3_per_atom": 13.02, "magnetic_order": "none", "dimensions_of_bonding": 2, "is_polar": false, "nearest_neighbours_Å": {"S–O": 1.44, "S–F": 1.56, "Mg–O": 2.05}, "neighbours": {"Mg": "6 O at 2.05 Å [MgO₆ octahedron]", "S": "3 O at 1.44 Å and 1 F at 1.56 Å", "O": "1 S at 1.44 Å and 1 Mg at 2.05 Å", "F": "1 S at 1.56 Å"}, "lowest_mixture_of_other_formulas": [{"formula": "MgS2O7", "space_group": "P-1", "share_of_atoms": 0.606, "formation_energy_eV_per_atom": -1.832, "structure_is_from": "the Materials Project"}, {"formula": "SO2F2", "space_group": "P4_12_12", "share_of_atoms": 0.303, "formation_energy_eV_per_atom": -1.669, "structure_is_from": "the Materials Project"}, {"formula": "MgF2", "space_group": "P4_2/mnm", "share_of_atoms": 0.091, "formation_energy_eV_per_atom": -3.872, "structure_is_from": "the Materials Project"}], "energy_above_that_mixture_meV_per_atom": -41}, "structure": {"cell": {"a": 5.038, "c": 6.515}, "sites": [["Mg", "1a", 0, 0, 0], ["S", "2d", "1/3", "2/3", 0.2345], ["O", "6g", 0.0851, 0.3654, 0.1827], ["F", "2d", "1/3", "2/3", 0.4734]], "relaxed_in": "r²SCAN+rVV10", "before_relaxation": {"source": "a guess, made by putting other elements into another crystal's structure, and relaxing or resizing it with learned potentials", "space_group": "P-3", "cell": {"a": 5.149, "c": 6.941}, "sites": [["Mg", "1a", 0, 0, 0], ["S", "2d", "1/3", "2/3", 0.2176], ["O", "6g", 0.0979, 0.3674, 0.1697], ["F", "2d", "1/3", "2/3", 0.4422]]}}, "notes_on_the_results": {"notes": ["Through its 6 O, Mg shares corners with 6 S. Through its 3 O and 1 F, S shares corners with 3 Mg.", "The strongest bonds, judged by their lengths, form layers, and the shortest contact between those is F–F at 2.93 Å.", "The formation energy is relative to hcp Mg, orthorhombic S₈, O₂ molecules and F₂ molecules.", "No moments survive from a start with parallel spins.", "The band gap is indirect, from L to Γ. The least direct gap lies at Γ."]}, "run_times": {"relaxation_and_ground_state": ["The learned potential PET-MAD, first guess at the structure, which DFT may not use (11 atoms): 16 s on 4 vCPUs (AMD EPYC).", "r²SCAN+rVV10 single point (11 atoms, 72 k-points, spin-polarised): 7 s on 4 vCPUs (AMD EPYC).", "r²SCAN+rVV10 relaxation (11 atoms, 72 k-points, 9 steps): 18 s on 4 vCPUs (AMD EPYC).", "r²SCAN+rVV10 relaxation (11 atoms, 288 k-points, 2 steps): 4 s on 16 vCPUs (AMD EPYC).", "r²SCAN+rVV10 single point with band energies (11 atoms, 81 k-points, bands at 88 k-points): 5 s on 16 vCPUs (AMD EPYC).", "r²SCAN+rVV10 single point with band energies (11 atoms, 81 k-points, bands at 25 k-points): 5 s on 4 vCPUs (AMD EPYC).", "Together these used 5.5 vCPU-minutes."]}}